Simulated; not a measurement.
{"formula": "C12H10N2O5", "space_group": "P-1", "property": "relaxed structure and formation energy", "method": {"name": "r²SCAN+rVV10", "program": "dft", "known_error": "On molecular and organic crystals with hydrogen in our tests, none with a Hubbard U, it put 14 formation energies 0.1 eV per atom below their measured enthalpies, and made volumes 5% too small, on average. Its competing phases and elements may have used any of our builds. Put on one zero, their energies agreed within 0.13 meV per atom in nine of ten, but about one magnetic run in fifty ended in another state."}, "notes": ["The hull is built from a list of measured and predicted phases of these elements, in the same method. Most of those were relaxed by a learned potential and then loosely by DFT, which in a few left the potential's cell as it was.", "The formation energy leaves out zero-point energy, which matters with so much hydrogen, and in our tests those of compounds rich in N–H bonds lay 0.06 to 0.19 eV per atom below their measured enthalpies.", "The cohesive energy is relative to free atoms, and not to free molecules.", "An organic compound can lie far above the hull and still keep, since its bonds change only over high barriers.", "The groups are judged by their atoms' distances, and leave out bonds to metals.", "A label such as C1 counts that element's sites, in the structure's order.", "The formation energy is relative to graphite, H₂ molecules, O₂ molecules and N₂ molecules.", "Our list of phases has no other structure of this formula, so none was compared.", "In a crystal of molecules, the gap in r²SCAN+rVV10 was typically 35 to 45% narrower than by G₀W₀ in our tests."], "structure": {"cell": {"a": 6.189, "b": 6.811, "c": 13.619, "alpha": 97.66, "beta": 92.53, "gamma": 106.78}, "sites": [["C", "2i", 0.0423, 0.0429, 0.2205], ["C", "2i", 0.1142, 0.884, 0.1729], ["C", "2i", 0.1489, 0.9193, 0.82], ["C", "2i", 0.1869, 0.1994, 0.9525], ["C", "2i", 0.2294, 0.2621, 0.6052], ["C", "2i", 0.265, 0.0425, 0.9069], ["C", "2i", 0.2962, 0.3411, 0.048], ["C", "2i", 0.305, 0.6166, 0.4118], ["C", "2i", 0.3101, 0.2027, 0.5172], ["C", "2i", 0.3859, 0.5585, 0.3233], ["C", "2i", 0.3792, 0.3851, 0.6856], ["C", "2i", 0.4568, 0.7358, 0.4912], ["H", "2i", 0.0536, 0.6471, 0.058], ["H", "2i", 0.0495, 0.2177, 0.6137], ["H", "2i", 0.1359, 0.1339, 0.2883], ["H", "2i", 0.1259, 0.5663, 0.4212], ["H", "2i", 0.2084, 0.7959, 0.7836], ["H", "2i", 0.1949, 0.1111, 0.4548], ["H", "2i", 0.2596, 0.8423, 0.1997], ["H", "2i", 0.2709, 0.4698, 0.26], ["H", "2i", 0.4147, 0.0163, 0.9391], ["H", "2i", 0.4074, 0.5412, 0.8206], ["O", "2i", 0.1642, 0.7408, 0.5888], ["O", "2i", 0.2114, 0.4809, 0.0783], ["O", "2i", 0.2903, 0.4454, 0.7667], ["O", "2i", 0.4618, 0.3015, 0.0886], ["O", "2i", 0.4927, 0.1052, 0.346], ["N", "2i", 0.0001, 0.2295, 0.9112], ["N", "2i", 0.3713, 0.7935, 0.5833]], "relaxed_in": "r²SCAN+rVV10", "before_relaxation": {"source": "a measured one from the Crystallography Open Database", "space_group": "P-1", "cell": {"a": 6.174, "b": 7.051, "c": 14.222, "alpha": 101.73, "beta": 92.19, "gamma": 104.76}, "sites": [["C", "2i", 0.0352, 0.0443, 0.2204], ["C", "2i", 0.1051, 0.8839, 0.1749], ["C", "2i", 0.1445, 0.9132, 0.821], ["C", "2i", 0.182, 0.1948, 0.9509], ["C", "2i", 0.2381, 0.2646, 0.6116], ["C", "2i", 0.2543, 0.0336, 0.9073], ["C", "2i", 0.2879, 0.3378, 0.0454], ["C", "2i", 0.3071, 0.6136, 0.4084], ["C", "2i", 0.3152, 0.2078, 0.5242], ["C", "2i", 0.3847, 0.5583, 0.3208], ["C", "2i", 0.3865, 0.3844, 0.69], ["C", "2i", 0.4576, 0.7308, 0.4854], ["H", "2i", 0.039, 0.6649, 0.0658], ["H", "2i", 0.0853, 0.223, 0.6187], ["H", "2i", 0.109, 0.1236, 0.2789], ["H", "2i", 0.1545, 0.5726, 0.416], ["H", "2i", 0.193, 0.8032, 0.7912], ["H", "2i", 0.2155, 0.1288, 0.4719], ["H", "2i", 0.2284, 0.8538, 0.2019], ["H", "2i", 0.2839, 0.4821, 0.2683], ["H", "2i", 0.3772, 0.0051, 0.9356], ["H", "2i", 0.4, 0.524, 0.8119], ["O", "2i", 0.1719, 0.737, 0.5843], ["O", "2i", 0.2047, 0.4782, 0.0739], ["O", "2i", 0.2991, 0.4409, 0.7722], ["O", "2i", 0.4452, 0.2972, 0.0861], ["O", "2i", 0.4895, 0.1124, 0.354], ["N", "2i", 0.0041, 0.23, 0.9085], ["N", "2i", 0.3748, 0.7884, 0.5779]]}}, "values": {"formation_energy_eV_per_atom": -0.264, "energy_above_hull_meV_per_atom": 320, "cohesive_energy_eV_per_atom": 5.08, "band_gap_eV": 2.52, "gap_is_direct": true, "least_direct_gap_eV": 2.52, "density_g_per_cm3": 1.6, "volume_Å3_per_atom": 9.36, "magnetic_order": "none", "covalent_groups_of_non_metals_per_formula_unit": {"C6H5NO2": 1, "C6H5NO3": 1}, "dimensions_of_bonding": 0, "is_polar": false, "nearest_neighbours_Å": {"H–O": 1.02, "H–N": 1.04, "C–H": 1.08, "O–N": 1.24, "C–O": 1.25, "C–N": 1.34}, "neighbours": {"C1, C3, C5, C6, C8, C9 and C10": "1 H at 1.08 Å and 2 C at 1.37 to 1.41 Å (C–C–C 119 to 121°)", "C2": "1 H at 1.08 Å, 1 N at 1.34 Å and 1 C at 1.38 Å (N–C–C 120°)", "C4 and C12": "1 N at 1.34 to 1.43 Å and 2 C at 1.38 to 1.51 Å", "C7": "2 O at 1.25 and 1.26 Å (127° apart) and 1 C at 1.51 Å", "C11": "1 O at 1.32 Å and 2 C at 1.41 Å", "H1": "1 N at 1.04 Å, facing 1 O at 1.73 Å (N–H···O 146°)", "H2, H3, H4, H5, H6, H7, H8 and H9": "1 C at 1.08 Å", "H10": "1 O at 1.02 Å, facing 1 O at 1.55 Å (O–H···O 167°)", "O1 and O5": "1 N at 1.24 Å", "O2 and O4": "1 C at 1.25 to 1.26 Å", "O3": "1 H at 1.02 Å and 1 C at 1.32 Å", "N1": "1 H at 1.04 Å and 2 C at 1.34 Å (C–N–C 123°)", "N2": "2 O at 1.24 Å (123° apart) and 1 C at 1.43 Å"}, "lowest_mixture_of_other_formulas": [{"formula": "(NH4)4(CO3)(HCO3)2·H2O", "space_group": "Fmm2", "share_of_atoms": 0.638, "formation_energy_eV_per_atom": -0.915, "structure_is_from": "the Materials Project"}, {"formula": "C", "share_of_atoms": 0.362}], "energy_above_that_mixture_meV_per_atom": 320}, "measured": ["Measured at 295 K: a = 6.174 Å, b = 7.051 Å, c = 14.222 Å, α = 101.73°, β = 92.19° and γ = 104.76° (Sankar et al., Acta Crystallographica E, 2014; COD 2239231). The relaxed volume is 7.0% smaller. In the measured cell, the relaxed fractional coordinates put every atom but H within 0.12 Å of its measured place, and every H within 0.27 Å. A measured place of H is often rough, above all where it was found with X-rays, which hardly see H and put it too near the atom that it is bonded to."], "notes_on_the_results": {"notes": ["DFT reaches this structure both by itself and after a learned potential has taken the relaxation's first steps. No distortion of lower symmetry was looked for, except any that an order of spins or orbitals brings, so the crystal may be unstable against one.", "Its volume ends 7% smaller than in the measured structure from which it began. The calculation leaves out thermal and zero-point expansion.", "The strongest bonds, judged by their lengths, form separate C₆H₅O₃N and C₆H₅O₂N groups, and the shortest contact between those is H–O at 1.55 Å. Between atoms other than H it is O–O at 2.55 Å.", "No moments survive from a start with parallel spins.", "The band gap is direct, at a point near k = (0.33, −0.33, 0.5). The valence bands are as high at the zone-boundary point k = (0, 0.5, 0), to within 0.01 eV. The conduction bands are as low at a point near k = (0.25, −0.15, 0.43), to within 0.01 eV. Here k is in the reciprocal axes of the conventional cell."]}, "run_times": {"relaxation_and_ground_state": ["The learned potential PET-MAD, first guess at the structure, which DFT may not use (58 atoms): 47 s on 4 vCPUs (Intel Xeon).", "r²SCAN+rVV10 single point, 2 runs (58 atoms, 18 k-points, spin-polarised): 15 to 16 s each on 16 vCPUs (Intel Xeon).", "r²SCAN+rVV10 relaxation, 5 runs (58 atoms): from 13 s (18 k-points, 2 steps) to 36 s (84 k-points, 2 steps) on 16 vCPUs (Intel Xeon), summing to 2.1 min.", "r²SCAN+rVV10 single point with band energies, 3 runs (58 atoms, 18 k-points): from 18 s (bands at 15 k-points) to 48 s (bands at 80 k-points) on 16 vCPUs (Intel Xeon), summing to 89 s.", "Together these used 69 vCPU-minutes."]}}